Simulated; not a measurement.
{"formula": "Sn3(PO4)F3", "space_group": "R3", "property": "Seebeck coefficient against doping and temperature", "of": {"carriers": "electrons"}, "method": {"name": "Boltzmann equation at a constant relaxation time, on r²SCAN's bands with spin–orbit coupling", "program": "The DFT code and BoltzTraP2 26.3.1"}, "notes": ["BoltzTraP2 interpolated the bands from 378 k-points that symmetry leaves distinct, and misses further points near the edges by about 1 meV.", "Each mass is that of one parabolic band with as many electrons and the same conductivity or Seebeck coefficient.", "The values without an axis are for grains of all orientations side by side.", "While one sign of carrier conducts, the coefficient depends on how the relaxation time changes with energy, and not on its length. The second set of values has scattering in proportion to the density of states, which in doped crystals missed measurements by more, nearly always falling short, and sometimes had the wrong sign.", "Doping only moves the Fermi level in the static crystal's bands, which is crude at 10²¹ per cm³. Phonon drag and polarons are left out, and whether the crystal can be so doped or so heated isn't calculated.", "The remaining notes are on the crystal's structure and ground state.", "The gap in r²SCAN is typically 20 to 30% too narrow, by our tests."], "caution": "Some of these results are doubtful; see the notes after them.", "structure": {"cell": {"a": 11.953, "c": 4.64}, "sites": [["Sn", "9b", 0.0962, 0.5488, 0], ["P", "3a", 0, 0, 0.8362], ["O", "3a", 0, 0, 0.5008], ["O", "9b", 0.0853, 0.9447, 0.9357], ["F", "9b", 0.1315, 0.3966, 0.055]], "relaxed_in": "r²SCAN", "starting_structure": "a measured one from the Crystallography Open Database"}, "values": {"net_doping_per_cm3": [1e+18, 1e+19, 1e+20, 1e+21], "seebeck_coefficient_microvolt_per_K": {"300 K": [-684, -486, -291, -118], "600 K": [-762, -563, -365, -172], "900 K": [-793, -595, -396, -198]}, "seebeck_coefficient_with_scattering_by_density_of_states_microvolt_per_K": {"300 K": [-622, -424, -234, -83], "600 K": [-717, -519, -322, -138], "900 K": [-762, -564, -366, -173]}, "seebeck_coefficient_by_axis_microvolt_per_K": {"a": {"300 K": [-685, -487, -292, -119], "600 K": [-762, -564, -366, -172], "900 K": [-793, -595, -396, -198]}, "c": {"300 K": [-683, -485, -290, -115], "600 K": [-759, -561, -363, -170], "900 K": [-794, -595, -397, -200]}}, "conductivity_over_relaxation_time_1e18_per_ohm_m_s": {"300 K": [0.02, 0.2, 1.9, 18], "600 K": [0.017, 0.17, 1.7, 16], "900 K": [0.014, 0.14, 1.4, 13]}, "conductivity_over_relaxation_time_by_axis_1e18_per_ohm_m_s": {"a": {"300 K": [0.022, 0.21, 2.1, 20], "600 K": [0.019, 0.19, 1.9, 17], "900 K": [0.016, 0.16, 1.6, 15]}, "c": {"300 K": [0.016, 0.16, 1.5, 14], "600 K": [0.013, 0.13, 1.3, 12], "900 K": [0.011, 0.11, 1.1, 10]}}, "fermi_level_above_the_conduction_band_bottom_eV": {"300 K": [-0.14, -0.08, -0.02, 0.07], "600 K": [-0.34, -0.22, -0.1, 0.04], "900 K": [-0.56, -0.38, -0.2, 0.0]}, "conductivity_mass_in_electron_masses": {"300 K": [1.4, 1.4, 1.5, 1.6], "600 K": [1.7, 1.7, 1.7, 1.8], "900 K": [2.0, 2.0, 2.0, 2.1]}, "seebeck_mass_in_electron_masses": {"300 K": [4.4, 4.4, 4.4, 4.4], "600 K": [4.0, 4.0, 4.0, 3.7], "900 K": [3.4, 3.4, 3.4, 3.1]}, "highest_power_factor_over_relaxation_time_1e10_W_per_m_K2_s": {"300 K": 26, "600 K": 46, "900 K": 52}, "doping_at_that_power_factor_per_cm3": {"300 K": 7e+20, "600 K": 1e+21, "900 K": 1e+21}, "seebeck_coefficient_at_that_power_factor_microvolt_per_K": {"300 K": -146, "600 K": -175, "900 K": -198}, "gap_of_these_bands_eV": 4.23}, "ground_state": {"method": "r²SCAN", "program": "dft", "energy_above_hull_meV_per_atom": 0, "magnetic_order": "none"}, "notes_on_the_results": {"notes": ["The bands have a gap of 4.23 eV, against a gap of 4.28 eV without spin–orbit coupling.", "Within 0.3 eV of their bottom, the conduction bands have minima at a point near k = (0.32, 0.63, 0.44) (6 valleys, with one spin), at the zone-boundary point k = (0.5, 0.5, 0) (3 valleys, 0.01 eV higher), at a point near k = (0.32, 0.68, 0.43) (6 valleys, with one spin, 0.05 eV higher) and at the zone-boundary point k = (0, 1, 0.5) (one valley, 0.13 eV higher). Here k is in the reciprocal axes of the conventional cell. Valleys with a barrier of under 15 meV between them count as one. Where the coupling parts the spins, a valley that is named for a point may lie beside it.", "The highest power factor is sought among the dopings of 10¹⁷ to 10²¹ per cm³ that give the coefficient the carriers' own sign, and leave the Fermi level within 0.5 eV of the gap. At 900 K it is still rising at one of those limits."], "on_the_method": {"known_error": "In our only tests with gaps over 1 eV in r²SCAN, on three oxides and TiCoSb, whose gaps reach 2.2 eV, it fell short of all 14 measured coefficients, typically by a third."}}, "run_times": {"this_property": ["r²SCAN+SOC single point with band energies, 3 runs (11 atoms, 54 k-points): from 16 s (bands at 37 k-points) to 64 s (bands at 262 k-points) on 16 vCPUs (AMD EPYC), summing to 1.8 min.", "BoltzTraP2, band interpolation and Boltzmann transport (11 atoms, 12 bands, 378 irreducible k-points): 6 s on 4 vCPUs (AMD EPYC).", "BoltzTraP2, band interpolation and search for valleys (11 atoms, 12 bands, 378 irreducible k-points): 3 s on 4 vCPUs (AMD EPYC).", "Together these used 29 vCPU-minutes."]}}